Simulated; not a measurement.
{"formula": "La3IrPt2Zn3", "space_group": "P-62m", "property": "optical response and colour of a metal", "method": {"name": "r²SCAN", "program": "dft", "known_error": "In our tests on 21 metals, its reflectance near 633 nm missed the measured one by 4 percentage points in the median, but by 19 to 28 in copper, TiN and AuAl₂, and in an earlier test by 38 in VN."}, "notes": ["The spectrum is that of independent particles, without local fields or spin–orbit coupling. The free electrons' damping isn't calculated, but taken as 0.1 eV. The transitions between bands are smeared by 0.1 eV, and their lifetimes, which would smooth peaks and dips, are left out.", "A reflectance is a flat surface's at normal incidence, and the colour is that of its mirror reflection in daylight. They and ε are means over polarisations. The film is free-standing and has that mean ε, and the sunlight is AM1.5G. The sphere is far smaller than the wavelength, and a value for a range is a mean over photon energy. The dip is the lowest clear local minimum from 390 to 750 nm, and its place is only rough.", "r²SCAN misplaces the f levels of La, so the transitions from or to them are unreliable.", "The lowest plasmon is taken as the first energy at which ε₁ rises through zero with an ε₂ under 2, or under 5 if that zero is sharp. The strongest peak of energy loss can lie far higher. Over 8 eV ε₁ often grazes zero, so the plasmon can be many eV wide, and another zero could have counted. Its energy hasn't been tested against measurement."], "values": {"unscreened_plasma_energy_of_free_electrons_eV": 3.37, "least_unscreened_plasma_energy_over_polarisations_eV": 3.05, "polarisation_of_plasmon_and_onset": "along c", "lowest_plasmon_eV": 12.9, "interband_onset_eV": null, "reflectance_percent": {"450 nm": 44, "550 nm": 44, "633 nm": 58, "650 nm": 61}, "permittivity_at_633_nm": {"ε1": -6.6, "ε2": 12}, "dip_in_reflectance": {"wavelength_nm": 520, "reflectance_percent": 38}, "interband_ε2": {"0.5 eV": 90, "0.75 eV": 54, "1 eV": 43, "1.25 eV": 33, "1.5 eV": 23, "2 eV": 11, "3 eV": 12, "5 eV": 7.9}, "plasmonic_quality_−ε1/ε2_at_633_nm": 0.57, "colour_CIELAB": {"L*": 74, "a*": 12, "b*": 4, "C*": 12}, "sunlight_absorbed_by_an_opaque_piece_percent": 40, "daylight_through_a_10_nm_film_percent": 40, "width_of_hyperbolic_range_eV": 0.0, "absorption_of_a_small_sphere_in_water_um2_per_um3": {"400 to 700 nm": 20, "700 to 1350 nm": 5.0}, "mean_interband_ε2_from_800_to_2500_nm": 44}, "structure": {"cell": {"a": 7.402, "c": 4.093}, "sites": [["La", "3f", 0.4086, 0, 0], ["Ir", "1a", 0, 0, 0], ["Pt", "2d", "1/3", "2/3", 0.5], ["Zn", "3g", 0.7743, 0, 0.5]], "relaxed_in": "r²SCAN", "starting_structure": "a calculated one from the Open Quantum Materials Database"}, "ground_state": {"method": "r²SCAN", "program": "dft", "energy_above_hull_meV_per_atom": 10, "magnetic_order": "none"}, "notes_on_the_results": {"notes": ["The free electrons' plasma energy is 3.37 eV (3.1 across c and 3.9 along c). The plasmon is given for light polarised along c, where the crystal conducts best. That polarisation's ε₁ first rises through zero at 2.32 eV, but with an ε₂ of 7.5 that is too damped to count as a plasmon. The lowest zero that is sharp, or has little loss, is the plasmon at 12.90 eV.", "Up to 8 eV, the mean ε₂ of the transitions between bands has a local peak of 13 at 3.3 eV. For light polarised along c, the ε₂ of the transitions between bands is already over 1 at 0.3 eV, the lowest energy that is looked at, so no onset is given. A clear window, in which it stays under 1 just above the plasmon, is looked for only where the plasmon lies under 5 eV.", "At 633 nm, by axis, ε is −4.4 + 11i across c and −11 + 13i along c. Depending on the polarisation, it reflects 54% across c and 68% along c, a contrast of 14 points.", "Between 0.5 and 5 eV, a small sphere of it in water absorbs with its most prominent peak at 2.24 eV, where its cross-section for each volume is 25 μm² per μm³ and ε is −2.7 + 7.7i for the polarisation that absorbs most. By 5 eV that cross-section has risen further, to 62. The sphere's plasmon needs ε₁ near −3.5 and a small ε₂.", "From 3.36 eV to 3.41 eV, ε₁ is negative for one polarisation and positive for another, and that is the widest of several such stretches. But to count as hyperbolic it has to be larger in size than ε₂ in both, and no such range is 0.05 eV wide. Within that stretch it comes nearest at 3.39 eV, where ε is 0.27 + 13i across c and −0.31 + 13i along c."]}, "run_times": {"this_property": ["r²SCAN single point with independent-particle optics (9 atoms, 396 k-points, 171 bands, k·p interpolation between the k-points): 2.1 min on 4 vCPUs (AMD EPYC)."]}}